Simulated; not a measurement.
{"formula": "CuRhO2", "space_group": "R-3m", "property": "point defect", "of": {"defect": "Cu on Rh's site"}, "method": {"name": "r²SCAN supercell at one k-point, searched from several starting structures in PBEsol, corrected for its size, and set against HSE06's band edges", "program": "VASP 6.6.1, with our DFT code for the band edges and the permittivity, and pydefect 0.10.1 for the correction"}, "notes": ["Charges from 0 to −4 were calculated, in a supercell of 72 atoms whose images lie 9.6 Å apart. There, at one mean-value k-point, away from Γ, VASP relaxed 15 defect structures with PBEsol, and then, with r²SCAN, the best at each charge that the defect held. A relaxation stops, often at its first step in the second functional, once it is predicted to gain under 4 meV more in the first or 8 meV in the second, and that gain is counted. One that runs out of steps may have up to 50 meV left. The size correction (after Kumagai and Oba) uses a static permittivity of 9.2 to 12.3 by axis.", "The remaining notes are on the crystal's structure and ground state.", "r²SCAN puts Cu's and Ag's filled d levels too high, so such a compound's gap is typically 0.8 to 1.5 eV too narrow, and can close."], "caution": "Some of these results are doubtful; see the notes after them.", "values": {"host_band_gap_eV": 2.25, "stable_charges": null, "transition_levels": [{"charges": "0/-1", "above_valence_band_eV": null, "below_conduction_band_eV": null}, {"charges": "-1/-2", "above_valence_band_eV": 2.23, "below_conduction_band_eV": 0.02}], "formation_energy_with_fermi_level_at_valence_band_top_eV": {"0": null, "-1": 1.42, "-2": 3.66}, "formation_energy_with_fermi_level_in_mid_gap_eV": null, "growth_for_these_energies": {"favours_the_defect": "most", "chemical_potentials_from_elements_at_0_K_eV": {"Cu": -0.31, "Rh": -0.43}, "in_equilibrium_with": ["solid CuO from the Materials Project"]}, "opposite_growth": {"chemical_potentials_from_elements_at_0_K_eV": {"Cu": -0.23, "Rh": 0.0}, "in_equilibrium_with": ["elemental Rh", "solid Rh₂O₃ from the Materials Project"], "adds_to_formation_energy_eV": 0.35}, "unpaired_electrons": {"0": 2, "-1": 1, "-2": 0}}, "structure": {"cell": {"a": 3.085, "c": 17.024}, "sites": [["Cu", "3a", 0, 0, 0], ["Rh", "3b", 0, 0, 0.5], ["O", "6c", 0, 0, 0.1072]], "relaxed_in": "r²SCAN", "starting_structure": "a measured one from the Crystallography Open Database"}, "ground_state": {"method": "r²SCAN", "program": "our DFT code", "energy_above_hull_meV_per_atom": 0, "magnetic_order": "none"}, "notes_on_the_results": {"notes": ["Aligned by the mean electrostatic potential, HSE06's valence-band top lies 0.80 eV below r²SCAN's, and its conduction-band bottom 0.47 eV above r²SCAN's, whose gap is 0.98 eV with the supercell's settings. Unless it is said below, a deep level stays put while those edges move, so its depth changes by that edge's shift.", "At a charge of −2, it has 6 O at 2.10 Å, where Rh had 6 O at 2.05 Å. At a charge of −1, with one unpaired electron and 64% of the atoms' spin on one Cu, it has 6 O at 2.01 to 2.18 Å, where Rh had 6 O at 2.05 Å. At a charge of 0, with two unpaired electrons and 40% of the atoms' spin on one Cu, it has 6 O at 2.03 to 2.06 Å, where Rh had 6 O at 2.05 Å.", "The following capture's numbers are only for information, and aren't settled, since the energy of one of its two charges isn't. At a charge of −1 the defect can capture a hole from the valence-band top, which frees 1.15 eV. The energy that the atoms then give to phonons is uncertain, since before they move the captured carrier may lie partly in a band, so it isn't given, and nor is what follows from it. Any error in HSE06's gap passes into these energies. Transitions within Cu's own d or f shells weren't calculated.", "Where Cu has a partly filled d or f shell, its levels are less sure, since r²SCAN misplaces such a shell. No run was made at a positive charge, since the search stops where PBEsol shows no level of the defect's own for more holes, so such a state isn't ruled out. That near the conduction-band bottom, and at so high a charge, (−1/−2) may not lie in the gap at all, given the error of the correction for the cell's size.", "This method gives each carrier all of its band edge's move from r²SCAN to HSE06, or none of it, though a carrier may really take a part. Carriers that several atoms near the defect share are given none, which may leave the calculated state too low at a charge of 0 and −1. So the energy at a charge of 0 turns on that, and isn't settled. That leaves the list of stable charges and the level (0/−1) unsettled.", "These numbers aren't settled, and are only for information. The charges that came out stable are 0, −1 and −2. With the Fermi level at the valence-band top, the formation energy came out at 0.28 eV at a charge of 0. Counted from the valence-band top, the runs put the level (0/−1) at 1.15 eV. In mid-gap the formation energy came out at 0.28 eV.", "O₂ is taken as no richer than at 1000 K and 1 bar, and all else is at 0 K. With the Fermi level less than 0.83 eV below the conduction-band bottom its energy is below zero, so it would form until it had pushed the Fermi level back.", "The level (−1/−2) lies inside r²SCAN's own conduction band, and would leave the gap if it moved with that edge to HSE06's. Each charge's spin was chosen at a k-point that splits degenerate levels, and in PBEsol unless another came close there, so a higher one may be the true one. Only the nearest neighbours are listed, so longer bonds may be left out."], "on_the_method": {"known_error": "This sort of defect wasn't checked systematically, but donors' levels deeper than 0.1 eV were 0.4 eV from measured ones on average, and anion vacancies' 0.6 eV; formation energies were 0.5 eV off for Schottky and Frenkel pairs, nearly all in halides, and a like calculation of neutral oxygen vacancies was 0.8 eV off."}}, "run_times": {"this_property": ["Our DFT code, r²SCAN single point (4 atoms, 256 k-points): 4 s on 4 vCPUs (AMD EPYC).", "Our DFT code, HSE06 single point with band energies (4 atoms, 432 k-points, bands at 4 k-points): 44 s on 16 vCPUs (AMD EPYC).", "Our DFT code, r²SCAN single point with band energies (4 atoms, 400 k-points, bands at 4 k-points): 6 s on 4 vCPUs (AMD EPYC).", "Our DFT code, r²SCAN DFPT Γ-point phonons, permittivity and Born charges with their ground state (4 atoms, 500 k-points, further k-points of its own for the field's response): 29 s on 4 vCPUs (Intel Xeon Platinum 8488C).", "pydefect, finite-size charge corrections, 14 runs: 2 to 3 s each on 4 vCPUs (AMD EPYC), summing to 35 s.", "Its runs, timed or not, include those on the perfect crystal, and any on an element, but not those behind its hull of competing phases."]}}